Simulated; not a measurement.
{"formula": "Tl2PbBeCl6", "space_group": "R3", "property": "relaxed structure and formation energy", "method": {"name": "r²SCAN+rVV10", "program": "dft"}, "notes": ["The values with spin–orbit coupling rest on a further run, with no atom moved. All the others leave it out. In our tests on four compounds of Pb, formation energies lay 0.12 eV per atom below measured enthalpies on average without the coupling, and 0.03 below with it.", "The hull is built from a list of measured and predicted phases of these elements, in the same method. Most of those were relaxed by a learned potential and then loosely by DFT, which in a few left the potential's cell as it was.", "Without spin–orbit coupling, which lowers free atoms of Tl, Pb, Bi and Po, the cohesive energy is too high.", "A label such as Tl1 counts that element's sites, in the structure's order.", "The formation energy is relative to hcp Tl, fcc Pb, hcp Be and Cl₂ molecules.", "Our list of phases has no other structure of this formula, so none was compared.", "Without spin–orbit coupling, the gap in r²SCAN+rVV10 of a halide of Tl or Pb is typically about 10% too narrow.", "With spin–orbit coupling a gap in r²SCAN+rVV10 is usually too narrow, so it needn't be nearer the real one than the gap without."], "caution": "Some of these results are doubtful; see the notes after them.", "structure": {"cell": {"a": 7.356, "c": 19.475}, "sites": [["Tl", "3a", 0, 0, 0], ["Tl", "3a", 0, 0, 0.4835], ["Pb", "3a", 0, 0, 0.7078], ["Be", "3a", 0, 0, 0.2651], ["Cl", "9b", -0.0095, 0.5835, 0.4457], ["Cl", "9b", 0.044, 0.4468, 0.9381]], "relaxed_in": "r²SCAN+rVV10", "before_relaxation": {"source": "a calculated one from the Alexandria database", "space_group": "R3", "cell": {"a": 7.396, "c": 22.967}, "sites": [["Tl", "3a", 0, 0, 0], ["Tl", "3a", 0, 0, 0.484], ["Pb", "3a", 0, 0, 0.6912], ["Be", "3a", 0, 0, 0.2606], ["Cl", "9b", 0.0083, 0.6355, 0.419], ["Cl", "9b", 0.0499, 0.4349, 0.9272]]}}, "values": {"formation_energy_eV_per_atom": -1.35, "energy_above_hull_meV_per_atom": 123, "cohesive_energy_eV_per_atom": 3.31, "band_gap_eV": 4.13, "gap_is_direct": true, "least_direct_gap_eV": 4.13, "density_g_per_cm3": 4.57, "volume_Å3_per_atom": 30.42, "magnetic_order": "none", "formation_energy_with_spin_orbit_eV_per_atom": -1.286, "band_gap_with_spin_orbit_eV": 3.85, "least_direct_gap_with_spin_orbit_eV": 3.85, "dimensions_of_bonding": 3, "is_polar": true, "nearest_neighbours_Å": {"Be–Cl": 1.93, "Pb–Cl": 2.67, "Tl–Cl": 3.08}, "neighbours": {"Tl1": "6 Cl (3 at 3.08 and 3 at 3.36 Å)", "Tl2": "6 Cl (3 at 3.12 and 3 at 3.42 Å)", "Pb": "6 Cl (3 at 2.67 and 3 at 3.18 Å)", "Be": "3 Cl at 1.93 Å [BeCl₃ trigonal plane]", "Cl1": "1 Pb at 2.67 Å and 2 Tl at 3.08 and 3.12 Å", "Cl2": "1 Be at 1.93 Å, 1 Pb at 3.18 Å and 2 Tl at 3.36 and 3.42 Å"}, "lowest_mixture_of_other_formulas": [{"formula": "Tl2BeCl4", "space_group": "P2_1/m", "share_of_atoms": 0.7, "formation_energy_eV_per_atom": -1.476, "structure_is_from": "Alexandria"}, {"formula": "PbCl2", "space_group": "Pnma", "share_of_atoms": 0.3, "formation_energy_eV_per_atom": -1.464, "structure_is_from": "the Materials Project"}], "energy_above_that_mixture_meV_per_atom": 123}, "notes_on_the_results": {"notes": ["DFT reaches this structure both by itself and after a learned potential has taken the relaxation's first steps. No distortion of lower symmetry was looked for, except any that an order of spins or orbitals brings, so the crystal may be unstable against one.", "The crystal's relaxation moved far from the starting structure.", "Through its 6 Cl, Tl1 shares edges with 3 Pb, and corners with 6 Tl (Tl–Cl–Tl 110 to 113°) and 3 Be. Through its 6 Cl, Tl2 shares a face with 1 Pb, and corners with 6 Tl (Tl–Cl–Tl 110 to 113°), 3 Pb and 3 Be. Through its 6 Cl, Pb shares a face with 1 Tl, edges with 3 Tl, and corners with 3 Tl and 3 Be. Through its 3 Cl, Be shares corners with 6 Tl and 3 Pb.", "No moments survive from a start with parallel spins.", "The band gap is direct, at the zone-boundary point k = (0, 0, 1.5). Here k is in the reciprocal axes of the conventional cell."], "on_the_method": {"known_error": "On compounds with a large volume per atom in our tests, it missed measured formation enthalpies by 0.06 eV per atom and volumes by 1.7% on average. Its competing phases and elements may have used any of our builds. Put on one zero, their energies agreed within 0.13 meV per atom in nine of ten, but about one magnetic run in fifty ended in another state."}}, "run_times": {"relaxation_and_ground_state": ["The learned potential PET-MAD, first guess at the structure, which DFT may not use (10 atoms): 13 s on 4 vCPUs (AMD EPYC).", "r²SCAN+rVV10 single point, 3 runs (10 atoms, 25 k-points): from 5 s to 37 s (spin-polarised) on 4 vCPUs (Intel Xeon), summing to 62 s.", "r²SCAN+rVV10 relaxation, 4 runs (10 atoms): from 11 s (25 k-points, 2 steps) to 32 s (25 k-points, 11 steps) on 4 vCPUs (Intel Xeon), summing to 82 s.", "r²SCAN+rVV10 relaxation (10 atoms, 5×5×5 k-mesh, 2 steps): 9 s on 16 vCPUs (Intel Xeon).", "r²SCAN+rVV10 single point with band energies, 2 runs (10 atoms, 3×3×3 k-mesh): 9 s (bands at 3 k-points) and 23 s (bands at 41 k-points) on 4 vCPUs (Intel Xeon).", "r²SCAN+rVV10+SOC single point with band energies, 2 runs (10 atoms, 25 k-points): 15 s (bands at 6 k-points) and 16 s (with a search for the band edges over many further k-points) on 16 vCPUs (Intel Xeon).", "Together these used 23 vCPU-minutes."]}}